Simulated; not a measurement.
{"formula": "ZnGa14Sn", "space_group": "P4/mmm", "property": "relaxed structure and formation energy", "method": {"name": "r²SCAN", "program": "dft", "known_error": "On alloys and other crystals with few anions or none in our tests, it missed measured formation enthalpies by 0.05 eV per atom and volumes by 1.5% on average. Its competing phases and elements may have used any of our builds. Put on one zero, their energies agreed within 0.13 meV per atom in nine of ten, but about one magnetic run in fifty ended in another state."}, "notes": ["DFT took every step of the relaxation. No distortion of lower symmetry was looked for, except any that an order of spins or orbitals brings, so the crystal may be unstable against one.", "The values with spin–orbit coupling rest on a further run, with no atom moved. All the others leave it out.", "The hull is built from a list of measured and predicted phases of these elements, in the same method. Most of those were relaxed by a learned potential and then loosely by DFT, which in a few left the potential's cell as it was.", "The states at the Fermi level are averaged over about 0.1 eV.", "A label such as Ga1 counts that element's sites, in the structure's order.", "The formation energy is relative to hcp Zn, α-Ga and grey Sn.", "Our list of phases has no other structure of this formula, so none was compared.", "r²SCAN puts grey tin, the reference for Sn, about 0.1 eV per atom too far below white tin, the metal (against the real difference in Mehl et al., arXiv:2010.07168). So a metal's formation energy can be about 0.1 eV too high for each Sn atom, as our fit to measured intermetallics also finds, with a wide scatter. That changes its energy above the hull only where elemental Sn is a competing phase."], "caution": "Some of these results are doubtful; see the notes after them.", "values": {"formation_energy_eV_per_atom": 0.164, "energy_above_hull_meV_per_atom": 164, "cohesive_energy_eV_per_atom": 2.62, "band_gap_eV": 0.0, "states_at_fermi_level_per_eV_per_atom": 0.36, "unenhanced_sommerfeld_coefficient_mJ_per_K2_per_mol_of_atoms": 0.85, "density_g_per_cm3": 6.55, "volume_Å3_per_atom": 18.37, "magnetic_order": "none", "formation_energy_with_spin_orbit_eV_per_atom": 0.165, "band_gap_with_spin_orbit_eV": 0.0, "states_at_fermi_level_with_spin_orbit_per_eV_per_atom": 0.36, "dimensions_of_bonding": 3, "is_polar": false, "nearest_neighbours_Å": {"Ga–Ga": 2.81, "Ga–Sn": 2.89, "Zn–Ga": 2.89}, "neighbours": {"Zn": "12 Ga (4 at 2.89 and 8 at 3.00 Å) [cuboctahedron]", "Ga1 and Ga3": "12 Ga at 2.89 to 2.97 Å [cuboctahedron]", "Ga2": "12 Ga (4 at 2.89 and 8 at 3.01 Å) [cuboctahedron]", "Ga4": "2 Zn at 2.89 Å, 2 Sn at 2.89 Å and 8 Ga at 3.04 Å [cuboctahedron]", "Ga5": "10 Ga at 2.81 to 3.04 Å, 1 Zn at 3.00 Å and 1 Sn at 3.07 Å [cuboctahedron]", "Sn": "12 Ga (4 at 2.89 and 8 at 3.07 Å) [cuboctahedron]"}, "lowest_mixture_of_other_formulas": [{"formula": "Ga", "share_of_atoms": 0.875}, {"formula": "Sn", "share_of_atoms": 0.062}, {"formula": "Zn", "share_of_atoms": 0.062}], "energy_above_that_mixture_meV_per_atom": 164}, "structure": {"cell": {"a": 5.773, "c": 8.82}, "sites": [["Zn", "1a", 0, 0, 0], ["Ga", "1b", 0, 0, 0.5], ["Ga", "1d", 0.5, 0.5, 0.5], ["Ga", "2e", 0, 0.5, 0.5], ["Ga", "2f", 0, 0.5, 0], ["Ga", "8r", 0.2438, 0.2438, 0.2552], ["Sn", "1c", 0.5, 0.5, 0]], "relaxed_in": "r²SCAN", "before_relaxation": {"source": "a calculated one from the Alexandria database", "space_group": "P4/mmm", "cell": {"a": 5.734, "c": 9.37}, "sites": [["Zn", "1a", 0, 0, 0], ["Ga", "1b", 0, 0, 0.5], ["Ga", "1d", 0.5, 0.5, 0.5], ["Ga", "2e", 0, 0.5, 0.5], ["Ga", "2f", 0, 0.5, 0], ["Ga", "8r", 0.2478, 0.2478, 0.254], ["Sn", "1c", 0.5, 0.5, 0]]}}, "notes_on_the_results": {"notes": ["Started from a learned potential's guess instead, DFT relaxes the crystal into another form, which isn't clearly lower.", "No moments survive from a start with parallel spins."]}, "run_times": {"relaxation_and_ground_state": ["The learned potential PET-MAD, first guess at the structure, which DFT may not use (16 atoms): 8 s on 4 vCPUs (AMD EPYC).", "r²SCAN single point, 6 runs (16 atoms): from 10 s (108 k-points, light settings) to 19 s (108 k-points, spin-polarised, light settings) on 4 vCPUs (Intel Xeon), summing to 83 s.", "r²SCAN relaxation, 6 runs (16 atoms): from 6 s (75 k-points, 5 steps) to 32 s (720 k-points, 5 steps) on 16 vCPUs (Intel Xeon), summing to 93 s.", "r²SCAN single point with band energies (16 atoms, 150 k-points, bands at 97 k-points): 16 s on 16 vCPUs (Intel Xeon).", "r²SCAN single point with density of states (16 atoms, 64 k-points, 512-point k-mesh for the density of states): 8 s on 16 vCPUs (Intel Xeon).", "r²SCAN+SOC single point with density of states (16 atoms, 64 k-points, 512-point k-mesh for the density of states): 26 s on 16 vCPUs (Intel Xeon).", "Together these used 44 vCPU-minutes."]}}